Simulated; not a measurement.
{"formula": "SrAu2Ge2", "space_group": "I4/mmm", "property": "Seebeck coefficient against doping and temperature", "of": {"carriers": "holes"}, "method": {"name": "Boltzmann equation at a constant relaxation time, on r²SCAN's bands with spin–orbit coupling", "program": "The DFT code and BoltzTraP2 26.3.1", "known_error": "In our tests on six undoped semimetals at 300 K, it had the wrong sign in four, and missed the measured coefficients by 9 to 177 μV/K. In later tests with the DFT code on ScAs and WSi₂, whose bands overlap by over 1 eV, it had the right signs, and missed their small coefficients by up to 7 μV/K. Our only test on a doped crystal whose bands overlap by over 0.1 eV in r²SCAN was Cu₃SbSe₄, which is really a semiconductor, and there it missed measured coefficients by up to 340 μV/K."}, "notes": ["Each mass is that of one parabolic band with as many holes and the same conductivity or Seebeck coefficient. Those are of the holes alone, and count the undoped crystal's own among them. The Seebeck mass is null where no such band was found.", "The values without an axis are for grains of all orientations side by side.", "While one sign of carrier conducts, the coefficient depends on how the relaxation time changes with energy, and not on its length. The second set of values has scattering in proportion to the density of states, which in doped crystals missed measurements by more, nearly always falling short, and sometimes had the wrong sign. Among undoped semimetals it had the measured sign in CoSi, NbP, NbAs, TaAs and ScAs, but on r²SCAN's bands not in Fe₂VAl.", "Doping only moves the Fermi level in the static crystal's bands, which is crude at 10²¹ per cm³. Phonon drag and polarons are left out, and whether the crystal can be so doped or so heated isn't calculated."], "caution": "Some of these results are doubtful; see the notes after them.", "values": {"seebeck_coefficient_microvolt_per_K": null}, "structure": {"cell": {"a": 4.549, "c": 10.365}, "sites": [["Sr", "2a", 0, 0, 0], ["Au", "4d", 0, 0.5, 0.25], ["Ge", "4e", 0, 0, 0.3789]], "relaxed_in": "r²SCAN", "starting_structure": "a measured one from the Crystallography Open Database"}, "ground_state": {"method": "r²SCAN", "program": "dft", "energy_above_hull_meV_per_atom": 0, "magnetic_order": "none"}, "notes_on_the_results": {"notes": ["The interpolation misses further points by about 13 meV, which is more than our check allows. So the figures are only a guide, and aren't counted as this crystal's values.", "The undoped crystal's own electrons and holes change the coefficient by 10 μV/K or more up to 10²¹ per cm³ at 300 K, up to 10²¹ at 600 K and up to 10²¹ at 900 K, and the second set's often at heavier doping and lower temperature too. Those values, of which some even have their sign reversed, hang on the overlap, and on giving electrons and holes the same relaxation time. r²SCAN can close a real gap.", "The bands have an overlap of 2.94 eV, against an overlap of 2.84 eV without spin–orbit coupling. A narrow gap or an overlap can change much with the method, and these results with it.", "Within 0.3 eV of their top, the valence bands have maxima at a point near k = (0.14, 0.14, 0.76) (8 valleys). Here k is in the reciprocal axes of the conventional cell. Valleys with a barrier of under 15 meV between them count as one.", "BoltzTraP2 interpolated the bands from 784 k-points that symmetry leaves distinct, and misses further points in and around the overlap by about 13 meV.", "If the real crystal has a gap, even HSE06 may leave it too narrow or closed, since the structure was relaxed without one, which can move the bonds that set it.", "The undoped values hang on the overlap, and the coefficient above all on the assumption that electrons and holes have the same relaxation time.", "No doping that was calculated gives the coefficient the carriers' own sign, so they have no power factor."]}, "run_times": {"this_property": ["r²SCAN+SOC single point with band energies, 4 runs (5 atoms, 512 k-points): from 12 s (bands at 48 k-points) to 27 s (bands at 253 k-points) on 16 vCPUs (AMD EPYC), summing to 87 s.", "BoltzTraP2, band interpolation and Boltzmann transport (5 atoms, 7 bands, 784 irreducible k-points): 38 s on 4 vCPUs (AMD EPYC).", "BoltzTraP2, band interpolation and search for valleys (5 atoms, 7 bands, 784 irreducible k-points): 32 s on 4 vCPUs (AMD EPYC).", "Together these used 28 vCPU-minutes."]}}